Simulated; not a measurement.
{"formula": "Ir3PdGa4", "space_group": "P4/mmm", "property": "plasma frequency and Fermi velocity", "method": {"name": "r²SCAN", "program": "The DFT code and BoltzTraP2 26.3.1", "known_error": "In our tests on 28 metals, its plasma frequencies missed the measured ones by 13% in the median and were mostly too high, most of all in the magnets Fe and FeSn, at 1.7 and 2.6 times the measured."}, "notes": ["BoltzTraP2 interpolated the bands from 1088 irreducible k-points. The sums over the Fermi surface are at 300 K, without spin–orbit coupling. The plasma frequency is Drude's, unscreened. All electrons are taken to have one mean free path λ, which isn't calculated. Correlations that make electrons heavier are left out."], "values": {"plasma_frequency_eV": 4.96, "rms_fermi_velocity_1e5_m_per_s": 5.74, "resistivity_times_mean_free_path_1e-16_ohm_m2": 12.8, "lowest_plasma_frequency_eV": 4.45, "highest_plasma_frequency_eV": 5.19, "resistivity_times_mean_free_path_along_best_axis_1e-16_ohm_m2": 11.6, "resistivity_times_mean_free_path_along_worst_axis_1e-16_ohm_m2": 16.1}, "structure": {"cell": {"a": 4.337, "c": 5.962}, "sites": [["Ir", "1a", 0, 0, 0], ["Ir", "1b", 0, 0, 0.5], ["Ir", "1c", 0.5, 0.5, 0], ["Pd", "1d", 0.5, 0.5, 0.5], ["Ga", "4i", 0, 0.5, 0.2507]], "relaxed_in": "r²SCAN", "starting_structure": "a calculated one from the Alexandria database"}, "ground_state": {"method": "r²SCAN", "program": "dft", "energy_above_hull_meV_per_atom": 58, "magnetic_order": "none"}, "notes_on_the_results": {"notes": ["The plasma frequency is 5.19 eV in the ab plane and 4.45 along c, with a root mean square of 4.96. On their own k-mesh, these sums have 0.40 states per eV and atom at the Fermi level.", "The resistivity times λ is 11.6 × 10⁻¹⁶ Ω m² in the ab plane and 16.1 along c, with a harmonic mean of 12.8."]}, "run_times": {"this_property": ["r²SCAN single point with band energies, 2 runs (8 atoms, 392 k-points): 14 s (bands at 180 k-points) and 15 s (bands at 75 k-points) on 4 vCPUs (AMD EPYC).", "r²SCAN single point with band energies, 5 runs (8 atoms, 392 k-points): from 7 s (bands at 432 k-points) to 17 s (bands at 1,088 k-points) on 16 vCPUs (AMD EPYC), summing to 60 s.", "BoltzTraP2, band interpolation and Boltzmann transport, 4 runs (8 atoms, 7 bands): from 11 s (75 irreducible k-points) to 22 s (1,088 irreducible k-points) on 4 vCPUs (AMD EPYC), summing to 58 s.", "Together these used 22 vCPU-minutes."]}}